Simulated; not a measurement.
{"formula": "Cu2ZnGeSe4", "space_group": "I-42m", "property": "relaxed structure and ground state", "method": {"name": "r²SCAN", "program": "dft", "in_general": "The crystal is relaxed with density functional theory in a plane-wave PAW code, using r²SCAN, a meta-GGA functional, with spin. DFT starts from a learned potential's guess (PET-MAD or PET-OMat) where that lies near the starting structure, and from the starting structure too where the guess goes far. A few collinear magnetic orders are tried wherever a moment survives, and the relaxation keeps the starting symmetry unless such an order lowers it. All this is at 0 K, for perfectly ordered crystals, without zero-point energy, spin–orbit coupling, a Hubbard U or long-range dispersion forces."}, "structure": {"cell": {"a": 5.58, "c": 11.187}, "sites": [["Cu", "4d", 0, 0.5, 0.25], ["Zn", "2a", 0, 0, 0], ["Ge", "2b", 0, 0, 0.5], ["Se", "8i", 0.2451, 0.2451, 0.3709]], "relaxed_in": "r²SCAN", "starting_structure": "a calculated one from the Materials Project", "before_relaxation": {"space_group": "I-42m", "cell": {"a": 5.653, "c": 11.291}, "sites": [["Cu", "4d", 0, 0.5, 0.25], ["Zn", "2a", 0, 0, 0], ["Ge", "2b", 0, 0, 0.5], ["Se", "8i", 0.2456, 0.2456, 0.3699]]}}, "values": {"volume_Å3_per_atom": 21.77, "density_g_per_cm3": 5.54, "formation_energy_eV_per_atom": -0.434, "cohesive_energy_eV_per_atom": 3.34, "band_gap_eV": 0.09, "least_direct_gap_eV": 0.09, "magnetic_order": "none"}, "notes_on_the_results": {"notes": ["Relaxed Cu₂ZnGeSe₄: space group I-42m, 8 atoms in the primitive cell, 21.77 Å³ per atom, 5.54 g/cm³", "Neighbours: Cu has 4 Se at 2.39 Å [CuSe₄ tetrahedron]. Zn has 4 Se at 2.48 Å [ZnSe₄ tetrahedron]. Ge has 4 Se at 2.41 Å [GeSe₄ tetrahedron]. Se has 2 Cu at 2.39 Å, 1 Ge at 2.41 Å and 1 Zn at 2.48 Å. The shortest Cu–Cu distance is 3.95 Å, Zn–Ge 3.95 Å, Cu–Zn 3.95 Å and Cu–Ge 3.95 Å.", "Formation energy: −0.434 eV per atom, from fcc Cu (space group Fm-3m), hcp Zn (space group P6_3/mmc), Ge (space group Fd-3m) and trigonal Se (space group P3_121).", "Magnetism: no moments. No lower state came from starting with parallel spins.", "Band gap (r²SCAN): 0.09 eV, direct, at Γ."]}, "run_times": {"this_calculation": ["r²SCAN single point, 5 runs (8 atoms): from 7 s (200 k-points, light settings) to 16 s (200 k-points, spin-polarised, light settings) on 4 vCPUs, summing to 62 s.", "r²SCAN relaxation (8 atoms, 245 k-points, 4 steps): 13 s on 4 vCPUs (AMD EPYC).", "r²SCAN single point with band energies, 3 runs (8 atoms, 245 k-points): from 11 s (bands at 3 k-points) to 26 s (bands at 114 k-points) on 4 vCPUs (AMD EPYC), summing to 50 s.", "Together these used 8.3 vCPU-minutes."]}}